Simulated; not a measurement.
{"formula": "TiRhAs", "space_group": "Pnma", "property": "electric field gradients and quadrupole couplings", "method": {"name": "r²SCAN", "program": "dft", "known_error": "In our tests on 74 crystals, 83 quadrupole couplings of various elements lay typically 10% from the measured ones, and within 25% four times in five, though small ones can be far off."}, "notes": ["The gradients are for atoms at rest. Vzz is the tensor's principal value of largest size. A coupling is the size of eQVzz/h, for the isotope's tabulated quadrupole moment Q (Stone, IAEA, INDC(NDS)-0833, 2021).", "The remaining notes are on the crystal's structure and ground state.", "A real form can lie above another if it is made at high pressure or temperature. DFT can also misrank two forms, as r²SCAN puts rutile above anatase, and hcp Co above bcc."], "caution": "Some of these results are doubtful; see the notes after them.", "values": {"sites": {"Ti": {"Vzz_1e21_V_per_m2": -2.06, "asymmetry": 0.02, "isotope": "49Ti", "quadrupole_coupling_size_MHz": 12.3, "highest_NQR_line_MHz": 2.63}, "Rh": {"Vzz_1e21_V_per_m2": 1.33, "asymmetry": 0.18}, "As": {"Vzz_1e21_V_per_m2": 2.54, "asymmetry": 0.42, "Vzz_axis": "at 35° to its shortest bond (to Rh)", "isotope": "75As", "quadrupole_coupling_size_MHz": 19.1, "highest_NQR_line_MHz": 9.81}}}, "structure": {"cell": {"a": 6.363, "b": 3.811, "c": 7.392}, "sites": [["Ti", "4c", 0.0318, 0.25, 0.1821], ["Rh", "4c", 0.1427, 0.25, 0.5643], ["As", "4c", 0.2485, 0.25, 0.8783]], "relaxed_in": "r²SCAN", "starting_structure": "a measured one from the Crystallography Open Database"}, "ground_state": {"method": "r²SCAN", "program": "dft", "energy_above_hull_meV_per_atom": 53, "magnetic_order": "none"}, "notes_on_the_results": {"notes": ["By Löwdin's projections, As's p orbital along the axis of Vzz holds 1.24 electrons, and the two across it 1.28 each on average. These counts move charge from anions to cations, so they compare only between sites with like neighbours, and to about 0.03 electron. In our tests an imbalance of under 0.2 electron followed the gradient poorly.", "At Ti and Rh, a coarser mesh of k-points may change the gradient by up to a quarter, or by 0.04 × 10²¹ V/m² where it is small.", "The remaining notes are on the crystal's structure and ground state.", "The crystal lies 53 meV per atom above another structure of this formula, one from OQMD in space group F-43m.", "The ground state's bands, in r²SCAN, touch or overlap only slightly, and that functional can close a real gap."]}, "run_times": {"this_property": ["r²SCAN single point with electric field gradients (12 atoms, 1,008 k-points): 15 s on 16 vCPUs (AMD EPYC).", "r²SCAN single point with electric field gradients (12 atoms, 500 k-points): 38 s on 4 vCPUs (AMD EPYC).", "r²SCAN single point (12 atoms, 500 k-points): 46 s on 4 vCPUs (AMD EPYC).", "Together these used 9.6 vCPU-minutes."]}}